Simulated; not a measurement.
{"formula": "LaPd2Bi", "space_group": "P6_3/mmc", "property": "orbital make-up of the electronic states", "method": {"name": "r²SCAN, with Löwdin's projections of the states", "program": "our DFT code", "known_error": "In our tests on 61 crystals, our DFT code and VASP agreed within 0.05 eV on a centre and 1 point on a share nine times in ten, but another choice of orbitals often changes a share by 10 to 60% of itself, and typically moves a centre by 0.1 eV, or by 0.3 for an early metal's d and 0.7 for a metal's p."}, "notes": ["Our DFT code projects the states on free atoms' orbitals, made orthogonal by Löwdin's method, and our own script averages over energy, so counts and shares are approximate.", "A shell's centre is the mean energy of the middle 80% of its filled states, over all its element's atoms, and its marks are the means around their 10% and 90% points. Its count includes its share of the bonds, so a formally empty shell has one too.", "Energies are from the Fermi level, and states are counted down to −12 eV, or −17 for La 5d, Bi 6s and Bi 6p. A shell may have gaps between its marks, so its centre is a mean and needn't be a level. Weight in a distant band can pull a mark far out, and the centre too.", "Densities of states are of both spins, and are converged to about 5%, except beside narrow peaks and in dips. Those at the Fermi level are averaged over about 0.1 eV, so beside a steep edge they take in its tail.", "The rest of the states lies in shells that aren't named, such as most elements' outer s, or in no orbital, as between the atoms. Most metals' empty p shells aren't projected on, so their neighbours' counts and shares take in part of that weight.", "The d shell of La is wide enough to take in part of the neighbours' states, so its weight in the filled states and at the Fermi level can be too high.", "The f shell of La is empty in the free atom, so its count is mixed in from other states, and its weight in the filled states and at the Fermi level depends much on the projection.", "These states are calculated without spin–orbit coupling, which would split Bi 6p."], "structure": {"cell": {"a": 4.738, "c": 9.456}, "sites": [["La", "2c", "1/3", "2/3", 0.25], ["Pd", "4f", "1/3", "2/3", 0.5905], ["Bi", "2a", 0, 0, 0]], "relaxed_in": "r²SCAN", "starting_structure": "a calculated one from the Alexandria database"}, "values": {"filled_shells": {"La 5d": {"electrons_per_atom": 2.0, "centre_eV": -2.47, "lower_mark_eV": -6.1, "upper_mark_eV": -0.3}, "La 4f": {"electrons_per_atom": 0.2, "centre_eV": -2.1, "lower_mark_eV": -3.9, "upper_mark_eV": -0.3}, "Pd 4d": {"electrons_per_atom": 9.3, "centre_eV": -2.91, "lower_mark_eV": -4.2, "upper_mark_eV": -1.7}, "Bi 6s": {"electrons_per_atom": 1.6, "centre_eV": -11.29, "lower_mark_eV": -11.5, "upper_mark_eV": -6.6}, "Bi 6p": {"electrons_per_atom": 3.4, "centre_eV": -2.91, "lower_mark_eV": -4.9, "upper_mark_eV": -0.4}}, "states_at_the_fermi_level_per_eV_per_atom": 0.44, "mean_states_per_eV_per_atom_in_ranges_from_the_fermi_level": {"−1.5 to 0 eV": 0.65, "−0.3 to 0 eV": 0.61, "0 to 0.3 eV": 0.47, "0 to 1.5 eV": 0.38}, "shares_at_the_fermi_level_percent": {"La 5d": 30, "Bi 6p": 25, "Pd 4d": 24, "La 4f": 3, "Bi 6s": 2, "the rest": 17}, "states_at_the_fermi_level_per_eV_per_atom_of_its_element": {"La 5d": 0.52, "La 4f": 0.057, "Pd 4d": 0.21, "Bi 6s": 0.027, "Bi 6p": 0.44}}, "ground_state": {"method": "r²SCAN", "program": "our DFT code", "energy_above_hull_meV_per_atom": 85, "magnetic_order": "none"}, "notes_on_the_results": {"notes": ["Within 1.5 eV of the Fermi level the density of states, per eV and atom and averaged over about 0.1 eV, is highest (0.82) at +0.45 eV. Within 1.5 eV of the Fermi level it is lowest (0.092) at +1.15 eV."]}, "run_times": {"this_property": ["Our DFT code, r²SCAN single point with density of states (8 atoms, 324 k-points, 1,792-point k-mesh for the density of states): 73 s on 4 vCPUs (Intel Xeon)."]}}